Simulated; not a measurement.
{"formula": "CoIr3", "space_group": "Pmmm", "property": "Bader charges", "method": {"name": "r²SCAN, with Bader's analysis of the density", "program": "our DFT code", "known_error": "In our tests on over 100 crystals, our DFT code's and VASP's mean charges of an element differed by 0.01 e in the median, and by about 0.3 e at most, in perchlorates, where our DFT code's match a calculation with all the electrons."}, "notes": ["Sites are numbered by element in the order of the structure's list, and are given only where an element's atoms differ by 0.05 e or more.", "A Bader charge is not an oxidation state: in a salt it's usually smaller, and in an alloy it also counts how the atoms share the space.", "Our own script averages the atoms' charges, and gives any maximum of the density on a bond between two like atoms of a non-metal or metalloid to those atoms.", "Electrons between the atoms, as in an electride, count as an atom's unless the density has a maximum there.", "The values leave out spin–orbit coupling.", "The remaining notes are on the crystal's structure and ground state.", "r²SCAN puts the magnetic metals Cr, Fe and Co too low in energy beside many of their compounds, so one that has been made can seem unstable, most of all where that element is among its competing phases.", "r²SCAN can give a metal moments that are too large, or that the real one lacks, and can choose the wrong order."], "caution": "The crystal's structure or ground state is in some doubt; see the notes after the results.", "structure": {"cell": {"a": 2.691, "b": 3.757, "c": 5.337}, "sites": [["Co", "1a", 0, 0, 0], ["Ir", "1c", 0, 0, 0.5], ["Ir", "2t", 0.5, 0.5, 0.2442]], "relaxed_in": "r²SCAN", "starting_structure": "a calculated one from the Alexandria database"}, "values": {"mean_charges_e": {"Co": 0.5, "Ir": -0.17}, "charges_of_unlike_sites_e": {"Ir1": -0.06, "Ir2": -0.22}, "mean_basin_volumes_Å3": {"Co": 9.6, "Ir": 14.8}}, "ground_state": {"method": "r²SCAN", "program": "our DFT code", "energy_above_hull_meV_per_atom": 26, "magnetic_order": "antiferromagnetic", "kind_of_order_is_decided_in_this_method": false}, "notes_on_the_results": {"notes": ["The remaining notes are on the crystal's structure and ground state.", "Another structure of this formula, one built by analogy with a form of NiIr₃, in space group I4/mmm, lies 23 meV per atom below the crystal.", "The magnetic order is undecided, since the lowest states are too close to rank with confidence.", "In its magnetic order, a distortion shifts atoms by up to 0.04 Å, which is averaged out in the structure that is given."]}, "run_times": {"this_property": ["Our DFT code, r²SCAN single point with Bader charges (16 atoms, 1,000 k-points, spin-polarised): 79 s on 16 vCPUs (AMD EPYC)."]}}